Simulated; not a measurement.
{"formula": "MnPd5S", "space_group": "P4/mmm", "property": "magnetic moments under pressure", "method": {"name": "r²SCAN, from cells of slightly less and more volume with the shape and atoms relaxed, at 0 K", "program": "dft", "known_error": "In our tests of r²SCAN on three strongly magnetic metals, the net moment's fall with pressure was within 12% of the measured one in two of them, but three times too small in YFe₂, and in 29 crystals whose d ln m/d ln V was 1 or more, another meta-GGA found no magnetic order in half, and typically differed by a factor of two in the rest."}, "notes": ["The remaining notes are on the crystal's structure and ground state.", "r²SCAN can give a metal moments that are too large, or that the real one lacks, and can choose the wrong order."], "structure": {"cell": {"a": 3.936, "c": 6.856}, "sites": [["Mn", "1a", 0, 0, 0], ["Pd", "1c", 0.5, 0.5, 0], ["Pd", "4i", 0, 0.5, 0.2867], ["S", "1d", 0.5, 0.5, 0.5]], "relaxed_in": "r²SCAN", "starting_structure": "a calculated one, made by putting other elements into a structure from the Materials Project or the Crystallography Open Database and relaxing it with the learned potential PET-OMat"}, "values": {"log_moment_slope_with_log_volume": 0.12, "hydrostatic_bulk_modulus_GPa": 157}, "ground_state": {"method": "r²SCAN", "program": "dft", "energy_above_hull_meV_per_atom": 0, "magnetic_order": "antiferromagnetic"}, "notes_on_the_results": {"notes": ["With 2% less and more volume (steps of 0.02 in ln V), and the shape and atoms relaxed, in the same magnetic order, the pressure changes by +3.30 and −2.96 GPa, which is a bulk modulus of 157 GPa. Each 1% of volume changes a by 0.33% and c by 0.35%.", "The integral of the spin density's size, which is 0.74 μB per atom, changes by −0.26% when squeezed and by +0.24% when stretched, so d ln m/d ln V is 0.12."]}, "run_times": {"this_property": ["r²SCAN relaxation in a fixed cell, 7 runs (14 atoms, 486 k-points, spin-polarised): from 8 s (1 step) to 24 s (3 steps) on 16 vCPUs, summing to 2.1 min."]}}